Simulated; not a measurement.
{"property": "formation energy and charge levels of a defect in a 2D semiconductor or insulator", "host": "monolayer antimonene (buckled honeycomb)", "formula": "Sb", "defect": "H on a site of Sb", "symbol": "H_Sb", "series": ["Atoms on a site of Sb, in monolayer antimonene, with what is put in changing", "Monolayers with H on the site of an atom, with the host changing"], "method": "Plane-wave PAW DFT in our DFT code, on a free-standing monolayer that repeats only in its plane, with no symmetry and no vibrations. r²SCAN+rVV10 made 85 rough relaxations in a cell of 24 sites at one k-point, from different sites, remade bonds, random moves and net spins, and from the lowest neutral shapes among 120 relaxations in a learned potential. The search had no starts from the learned potential PET-MAD. In 3,051 other cases its starts gave a neutral form over 0.1 eV (4% of a typical gap) below the other first starts' in 1.0%, and such a form of another defect in 2.4%. That test covered only neutral states. r²SCAN+rVV10 relaxed the lowest few at each charge in the main cell of 72 sites at Γ, and HSE06, which has no dispersion here, relaxed the lowest few of those, and each charge's shape at the next. r²SCAN+rVV10 also tried HSE06's lowest. rev-vdW-DF2 relaxed only r²SCAN+rVV10's lowest, or failing that HSE06's. Each of these three functionals has its own lattice, which is held. Forces were brought under 0.025 eV/Å. The charges from −2 to +2 were tried. The screened hybrid is a single point on HSE06's structure. It is r²SCAN with a share of exact exchange that follows the sheet's calculated screening, from 7% at short range to 100% at long range. Spin–orbit coupling is only in the values that name it, which are single points with any moment along the normal. Each listed charge's lowest state in the main cell was tested by our DFT code's search for lower electronic states. A charged cell is corrected to a lone defect by our own form of the dielectric-slab correction (after Komsa and others, Phys. Rev. X 4, 031044), with r²SCAN+rVV10's static polarisabilities and the far atoms' potentials.", "lab_check_and_known_error": "This kind missed its lab check for levels, sites and ionisation energies, and passed it for the type of doping. The levels were measured by tunnelling in Mo and W dichalcogenides on substrates, while these sheets are free, and are themselves uncertain by 0.1 to 0.35 eV. With spin–orbit shifts added, HSE06's one-electron levels missed 21 measured depths by 0.30 eV on average (14% of the gap, against a mark of 10%), mostly by being shallower, and ordered 87% of clearly different pairs rightly. Its charge transition levels missed 12 by 0.29 eV (15%), the screened hybrid's by 0.27 (14%), and both ordered only 55% rightly. HSE06 had the measured type of doping in 24 of 26 cases, and the site, shape or spin in 10 of 14, some of them measured on thicker crystals, and two hosts' ionisation energies missed by 3% on average. Before doubtful measurements were set aside those were 25 of 29, 10 of 15 and, for three hosts, 6%. No formation energy was checked against a measurement. In r²SCAN+rVV10, and mostly in Mo and W dichalcogenides, a cell about twice as large moved formation energies and levels by 0.02 eV on average (under 1% of the mean energy or gap), though a shallow carrier's can move by 0.2. In that functional VASP repeated 49 formation energies to 0.02 eV on average (0.7% of their mean size), and 99 levels to under 0.01 eV (0.3% of the gap). In 59 cases from across this kind, a search with three times the starts found an HSE06 state that was over 0.1 eV lower (4% of a typical gap) at 10 of 195 charges, by up to 0.85 eV, though at none in a Mo or W dichalcogenide.", "definitions": "A defect counts as named while its guests stay near their sites and no other atom leaves its own by most of a bond. Other defects of the same atoms, such as swaps, weren't searched in full. Charge transition levels are thermodynamic, between the lowest shapes and spins found at each charge, and include the weakly screened energy of charging a sheet in vacuum. Of the band gaps, only the screened hybrid's and G₀W₀'s have that energy too, so a level just beyond another method's edge (a negative depth) can be inside a free sheet's gap. The screened hybrid's depths can be a few tenths of an eV too large, as its gap is mostly wider than G₀W₀'s and lacks spin–orbit coupling. A substrate or a dielectric would narrow the gap, and make donors and acceptors shallower. A carrier spreads over the cell if its mean weight on the outer half of the atoms is over 60% of that on all. A charge that is only such a carrier isn't counted, and a method that doesn't hold a charge has no value for its levels. A defect that is positive at mid-gap acts as a donor, and one that is negative as an acceptor, while a neutral one may still be a deep trap. There two charges are given where a level lies within 0.1 eV, and a neutral defect's spread carrier counts as given up. The screening length is 2π times the in-plane polarisability. One-electron levels are Kohn–Sham eigenvalues above that method's valence band, aligned by the far atoms with no charge correction. They're among the ten bands on either side of the last filled one, less those that spread over the cell. Without spin or spin–orbit coupling each holds two electrons. HSE06's solid reservoirs have r²SCAN+rVV10's cells, which are scaled to its own minimum unless they hold layers, chains or molecules. In a limit that is rich in one of the host's elements, the monolayer sets the other's, and no further compound is considered. A method in which the monolayer is unstable against its elements has no such limits. Heights count from the bent sheet, and nearest atoms are in Å from the defect's middle, with z along the normal. Moments are Hirshfeld's. A small v is a vacancy.", "notes": ["In HSE06 the level to the charge +2 lies well inside the valence band, and isn't listed.", "In HSE06 the level to the charge -2 lies well inside the conduction band, and isn't listed.", "In the screened hybrid the charge +1 is stable over less than 0.15 eV, which is within the method's error."], "host_values": {"lattice_constants_Å": {"HSE06": [4.08], "r²SCAN+rVV10": [4.071], "rev-vdW-DF2": [4.098]}, "bonds_in_HSE06_Å": {"Sb–Sb": [2.85]}, "band_gap_eV": {"HSE06": 1.8, "screened hybrid": 2.53, "r²SCAN+rVV10": 1.5, "rev-vdW-DF2": 1.22, "r²SCAN+rVV10 with spin–orbit coupling": 1.23, "G₀W₀ from r²SCAN, on HSE06's structure": 2.48}, "valence_band_from_the_vacuum_eV": {"HSE06": -5.24, "screened hybrid": -5.63, "r²SCAN+rVV10": -5.07, "rev-vdW-DF2": -4.96, "r²SCAN+rVV10 with spin–orbit coupling": -4.8}, "static_screening_length_in_r²SCAN+rVV10_Å": 31.1}, "formation_energy_when_neutral_eV": {"caution": "Some of these results are doubtful; see the notes after them.", "from H₂ gas and solid Sb (R-3m)": {"HSE06": 1.5, "r²SCAN+rVV10": 1.36, "rev-vdW-DF2": 1.21}, "with Sb from the monolayer itself": {"HSE06": 1.56, "r²SCAN+rVV10": 1.55, "rev-vdW-DF2": 1.41}, "notes_on_the_results": {"caution": ["The defect overlaps its images, so this value depends on the cell's size. In r²SCAN+rVV10 it moves by +0.20 eV from Γ to the zone's boundary."]}}, "charge_with_the_Fermi_level_at_mid_gap": {"HSE06": "0", "screened hybrid": "0", "r²SCAN+rVV10": "0", "rev-vdW-DF2": "0"}, "charges_stable_within_the_gap": {"HSE06": [0, -1], "screened hybrid": [1, 0, -1]}, "charge_transition_levels": [{"transition": "(+1/0)", "caution": "Some of these results are doubtful; see the notes after them.", "from_the_vacuum_eV": {"HSE06": -5.55, "screened hybrid": -5.59, "r²SCAN+rVV10": -5.45, "r²SCAN+rVV10 with spin–orbit coupling": -5.31}, "above_the_valence_band_eV": {"HSE06": -0.3, "screened hybrid": 0.04, "r²SCAN+rVV10": -0.38, "r²SCAN+rVV10 with spin–orbit coupling": -0.51}, "below_the_conduction_band_eV": {"HSE06": 2.1, "screened hybrid": 2.49, "r²SCAN+rVV10": 1.88, "r²SCAN+rVV10 with spin–orbit coupling": 1.74}, "notes_on_the_results": {"caution": ["The defect overlaps its images, so this value depends on the cell's size. In r²SCAN+rVV10 it moves by -0.26 eV from Γ to the zone's boundary. At the charge +1 the carrier is lower when spread over the cell in r²SCAN+rVV10, where a higher state that holds it is counted."]}}, {"transition": "(0/-1)", "from_the_vacuum_eV": {"HSE06": -3.69, "screened hybrid": -3.76, "r²SCAN+rVV10": -3.7, "rev-vdW-DF2": -3.69, "r²SCAN+rVV10 with spin–orbit coupling": -3.69}, "above_the_valence_band_eV": {"HSE06": 1.55, "screened hybrid": 1.87, "r²SCAN+rVV10": 1.37, "rev-vdW-DF2": 1.26, "r²SCAN+rVV10 with spin–orbit coupling": 1.11}, "below_the_conduction_band_eV": {"HSE06": 0.25, "screened hybrid": 0.66, "r²SCAN+rVV10": 0.13, "rev-vdW-DF2": -0.04, "r²SCAN+rVV10 with spin–orbit coupling": 0.12}}], "agreement_of_the_methods": "HSE06, r²SCAN+rVV10 and rev-vdW-DF2 agree on the sign of the formation energy from the elements, and span 0.29 eV, or 19% of the largest. HSE06, screened hybrid, r²SCAN+rVV10 and rev-vdW-DF2 agree on its charge at mid-gap. From the vacuum, the 3 functionals' (+1/0) levels span 0.14 eV, or 8% of HSE06's gap. From the vacuum, the 4 functionals' (0/-1) levels span 0.07 eV, or 4% of HSE06's gap.", "states": [{"charge": 1, "method": "HSE06", "net_spin_μB": 1, "structure": "One Sb lies 1.03 Å inwards and 0.80 Å sideways from a site of Sb, with 1 H at 1.71 Å and 3 Sb at 2.90, 3.02 and 3.21 Å. One H lies 1.04 Å outwards and 1.05 Å sideways from a site of Sb, with 1 Sb at 1.71 Å. From it, that site's other neighbours are 2 Sb at 3.80 and 4.14 Å. Those two sites are 2.84 Å apart. The sheet bends by 0.3 Å across the cell.", "largest_moments_μB": ["Sb 0.63", "Sb 0.08", "Sb 0.05", "Sb 0.05"], "Bader_charges_e": ["Sb +0.29", "H -0.29"], "one_electron_levels_in_the_gap_eV": {"HSE06": ["0.63: up, empty, 99% on Sb", "0.61: down, empty, 99% on Sb", "1.06: down, empty, 99% on Sb"], "r²SCAN+rVV10 with spin–orbit coupling": ["0.22: empty", "0.27: empty", "0.58: empty"]}, "charge_correction_eV": 0.58, "nearest_atoms": ["Sb 0.19 0.35 0.32", "H -0.03 -0.20 1.92", "Sb 1.93 -2.15 -0.69", "Sb -2.19 2.16 0.76", "Sb -2.13 -2.48 -0.83", "Sb 2.16 2.28 1.22", "Sb 1.81 -4.56 0.90", "Sb -1.99 4.52 -0.85", "Sb 1.94 4.47 -0.61", "Sb -4.12 1.02 -0.97", "Sb 4.01 -1.23 1.00", "Sb -2.17 -4.77 0.82", "Sb -4.18 -1.28 0.72", "Sb 4.12 1.16 -0.52"]}, {"charge": 0, "method": "HSE06", "net_spin_μB": 0, "structure": "One H lies 0.44 Å outwards and 1.27 Å sideways from a site of Sb, with 1 Sb at 1.71 Å. From it, that site's other neighbours are 2 Sb at 3.74 Å. Of the host's atoms, these have drawn together: Sb–Sb from 4.08 to 3.10 Å. The sheet bends by 0.3 Å across the cell.", "Bader_charges_e": ["H -0.32"], "one_electron_levels_in_the_gap_eV": {"HSE06": ["1.49: empty, 99% on Sb"], "r²SCAN+rVV10 with spin–orbit coupling": ["0.92 (×2): empty"]}, "nearest_atoms": ["H -0.55 -0.32 1.48", "Sb -1.41 -0.82 0.09", "Sb 0.85 2.28 -0.81", "Sb 2.40 -0.41 -0.82", "Sb -1.63 -3.42 1.23", "Sb -3.77 0.30 1.22", "Sb -1.22 3.48 0.90", "Sb 2.41 -2.80 0.90", "Sb 2.69 3.79 0.74", "Sb 4.63 0.43 0.74"], "next_states_found": [{"higher_by_eV": {"HSE06": 0.13}, "net_spin_μB": 0, "structure": "One Sb lies 0.08 Å beyond the sheet's outer plane of atoms, in a hollow, with 3 Sb at 2.84, 2.87 and 2.96 Å. One H lies 0.17 Å inwards and 1.01 Å sideways from a site of Sb, with 1 Sb at 1.72 Å. From it, that site's other neighbours are 2 Sb at 3.36 and 4.28 Å. A site of Sb is empty, and around it Sb–Sb is 2.96, 3.92 and 4.37 Å, against 4.08 Å in the perfect sheet. Those two sites are 4.08 Å apart, in one plane of atoms. Of the host's atoms, these have drawn together: Sb–Sb from 4.08 to 2.96 Å. The sheet bends by 0.5 Å across the cell."}]}, {"charge": -1, "method": "HSE06", "net_spin_μB": 1, "structure": "One H lies 0.53 Å outwards and 1.14 Å sideways from a site of Sb, with 1 Sb at 1.71 Å. From it, that site's other neighbours are 2 Sb at 3.81 Å. The sheet bends by 0.4 Å across the cell.", "largest_moments_μB": ["Sb 0.35", "Sb 0.35"], "Bader_charges_e": ["H -0.32"], "one_electron_levels_in_the_gap_eV": {"HSE06": ["0.30: up, filled, 98% on Sb", "0.86: up, filled, 99% on Sb", "0.74: down, filled, 98% on Sb", "1.63: down, empty, 98% on Sb"], "r²SCAN+rVV10 with spin–orbit coupling": ["0.11: filled", "0.38: filled", "0.60: filled", "1.09: empty"]}, "charge_correction_eV": 0.61, "nearest_atoms": ["H 0.00 0.00 1.61", "Sb -0.75 -0.44 0.14", "Sb 2.93 -0.52 -0.77", "Sb 1.03 2.78 -0.78", "Sb -3.20 0.60 1.26", "Sb -1.08 -3.09 1.26", "Sb -0.90 3.97 0.94", "Sb 3.00 -2.79 0.95", "Sb 3.01 4.03 0.80", "Sb 5.00 0.57 0.81"]}], "lowest_neutral_shapes_of_the_search": [{"method": "r²SCAN+rVV10, roughly, in the small cell", "above_the_lowest_eV": 0.0, "net_spin_μB": 0, "structure": "One H lies 0.38 Å outwards and 1.20 Å sideways from a site of Sb, with 1 Sb at 1.72 Å. From it, that site's other neighbours are 2 Sb at 3.61 and 3.68 Å. Of the host's atoms, these have drawn together: Sb–Sb from 4.07 to 3.17 Å. The sheet bends by 0.2 Å across the cell."}, {"method": "r²SCAN+rVV10, roughly, in the small cell", "above_the_lowest_eV": 0.08, "net_spin_μB": 0, "structure": "One H lies 0.69 Å inwards and 1.13 Å sideways from a site of Sb, with 1 Sb at 1.72 Å. From it, that site's other neighbours are 2 Sb at 3.02 and 3.04 Å. Of the host's atoms, these have drawn together: Sb–Sb from 4.07 to 3.17 Å."}, {"method": "r²SCAN+rVV10, roughly, in the small cell", "above_the_lowest_eV": 0.35, "net_spin_μB": 0, "structure": "One Sb lies 0.11 Å beyond the sheet's outer plane of atoms, in a hollow, with 3 Sb at 2.84, 2.88 and 2.98 Å. One H lies 0.50 Å inwards and 1.00 Å sideways from a site of Sb, with 1 Sb at 1.73 Å. From it, that site's other neighbours are 2 Sb at 3.25 and 4.16 Å. A site of Sb is empty, and around it Sb–Sb is 3.02, 3.82 and 4.39 Å, against 4.07 Å in the perfect sheet. Those two sites are 4.07 Å apart, in one plane of atoms. Of the host's atoms, these have drawn together: Sb–Sb from 4.07 to 3.02 Å. The sheet bends by 0.2 Å across the cell."}], "run_times": ["r²SCAN+rVV10 single point in our DFT code (24 atoms): 11 s on 4 vCPUs (AMD EPYC).", "r²SCAN+rVV10 rough relaxations of the search, up to eight in turn, in our DFT code, 19 runs (24 atoms): 51 to 956 s each on 4 vCPUs (AMD EPYC 9755).", "relaxations with a learned potential, and not DFT (24 atoms): 2 s on one shared H100.", "r²SCAN+rVV10 single point in our DFT code, 7 runs (72 atoms): 57 to 256 s each on 16 vCPUs (AMD EPYC, AMD EPYC 9755, Intel Xeon, Intel Xeon 6975P-C, Intel Xeon Platinum 8488C).", "r²SCAN+rVV10 relaxation in our DFT code, 13 runs (72 atoms): 206 to 1,147 s each on 16 vCPUs (AMD EPYC 9755, Intel Xeon 6975P-C, Intel Xeon Platinum 8488C).", "HSE06 single point in our DFT code (72 atoms): 11 s on one H200.", "HSE06 relaxation in our DFT code, 13 runs (72 atoms): 17 to 57 s each on one H100.", "HSE06 search for a lower electronic state in our DFT code, 5 runs (72 atoms): 41 to 64 s each on one H100.", "r²SCAN+rVV10 search for a lower electronic state in our DFT code, 5 runs (72 atoms): 289 to 578 s each on 16 vCPUs (AMD EPYC 9755).", "screened hybrid single point in our DFT code (72 atoms): 38 s on one H200.", "screened hybrid single point with a search for a lower electronic state in our DFT code, 5 runs (72 atoms): 68 to 132 s each on one H100.", "rev-vdW-DF2 single point in our DFT code (72 atoms): 94 s on 16 vCPUs (Intel Xeon).", "rev-vdW-DF2 relaxation with a search for a lower electronic state in our DFT code, 5 runs (72 atoms): 163 to 699 s each on 16 vCPUs (AMD EPYC 9755).", "r²SCAN+rVV10 spin–orbit single point in our DFT code (72 atoms): 11 s on one H200.", "r²SCAN+rVV10 spin–orbit single point with a search for a lower electronic state in our DFT code, 5 runs (72 atoms): 15 to 35 s each on one H100."]}